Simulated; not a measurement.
{"formula": "Ba2AgZn3Sb4", "space_group": "P-4m2", "property": "orbital make-up of the electronic states", "method": {"name": "r²SCAN+rVV10, with Löwdin's projections of the states", "program": "our DFT code", "known_error": "In our tests on 61 crystals, our DFT code and VASP agreed within 0.05 eV on a centre and 1 point on a share nine times in ten, but another choice of orbitals often changes a share by 10 to 60% of itself, and typically moves a centre by 0.1 eV, or by 0.3 for an early metal's d and 0.7 for a metal's p."}, "notes": ["Our DFT code projects the states on free atoms' orbitals, made orthogonal by Löwdin's method, and our own script averages over energy, so counts and shares are approximate.", "A shell's centre is the mean energy of the middle 80% of its filled states, over all its element's atoms, and its marks are the means around their 10% and 90% points. Its count includes its share of the bonds, so a formally empty shell has one too.", "In our tests against measurement (in arXiv:1505.05245 and arXiv:2007.11150), r²SCAN put the d states of Zn and Cd 1.6 to 3.2 eV too high.", "Energies are from the Fermi level, and states are counted down to −12 eV, or −17 for Ba 5p, Zn 3d, Sb 5s and Sb 5p. A shell may have gaps between its marks, so its centre is a mean and needn't be a level. Weight in a distant band can pull a mark far out, and the centre too.", "Densities of states are of both spins, and are converged to about 5%, except beside narrow peaks and in dips. Those at the Fermi level are averaged over about 0.1 eV, so beside a steep edge they take in its tail.", "The rest of the states lies in shells that aren't named, such as most elements' outer s, or in no orbital, as between the atoms. Most metals' empty p shells aren't projected on, so their neighbours' counts and shares take in part of that weight.", "The empty d shell of Ba is projected on for the shares, and not for the counts.", "The d shell of Ba is wide enough to take in part of the neighbours' states, so its weight at the Fermi level can be too high.", "These states are calculated without spin–orbit coupling, which would split Ba 5p and Sb 5p."], "structure": {"cell": {"a": 5.023, "c": 10.391}, "sites": [["Ba", "2g", 0, 0.5, 0.2452], ["Ag", "1a", 0, 0, 0], ["Zn", "1b", 0.5, 0.5, 0], ["Zn", "2g", 0, 0.5, 0.6146], ["Sb", "1c", 0.5, 0.5, 0.5], ["Sb", "1d", 0, 0, 0.5], ["Sb", "2g", 0, 0.5, 0.8696]], "relaxed_in": "r²SCAN+rVV10", "starting_structure": "a calculated one from the Alexandria database"}, "values": {"filled_shells": {"Ba 5p": {"electrons_per_atom": 6.0, "centre_eV": -14.32, "lower_mark_eV": -14.4, "upper_mark_eV": -13.9}, "Ag 4d": {"electrons_per_atom": 9.9, "centre_eV": -5.14, "lower_mark_eV": -5.6, "upper_mark_eV": -4.0}, "Zn 3d": {"electrons_per_atom": 10.0, "centre_eV": -7.91, "lower_mark_eV": -8.1, "upper_mark_eV": -7.7}, "Sb 5s": {"electrons_per_atom": 1.8, "centre_eV": -9.71, "lower_mark_eV": -11.0, "upper_mark_eV": -4.9}, "Sb 5p": {"electrons_per_atom": 4.4, "centre_eV": -3.05, "lower_mark_eV": -6.3, "upper_mark_eV": -1.0}}, "states_at_the_fermi_level_per_eV_per_atom": 0.25, "mean_states_per_eV_per_atom_in_ranges_from_the_fermi_level": {"−1.5 to 0 eV": 0.3, "−0.3 to 0 eV": 0.2, "0 to 0.3 eV": 0.29, "0 to 1.5 eV": 0.37}, "shares_at_the_fermi_level_percent": {"Sb 5p": 48, "Ba 5d": 13, "Sb 5s": 3, "Zn 3d": 1, "Ag 4d": 1, "the rest": 34}, "states_at_the_fermi_level_per_eV_per_atom_of_its_element": {"Ba 5d": 0.16, "Ag 4d": 0.015, "Zn 3d": 0.007, "Sb 5s": 0.021, "Sb 5p": 0.3}}, "ground_state": {"method": "r²SCAN+rVV10", "program": "our DFT code", "energy_above_hull_meV_per_atom": 62, "magnetic_order": "none"}, "notes_on_the_results": {"notes": ["Within 1.5 eV of the Fermi level the density of states, per eV and atom and averaged over about 0.1 eV, is highest (0.70) at +1.35 eV. Within 1.5 eV of the Fermi level it is lowest (0.16) at −0.30 eV."]}, "run_times": {"this_property": ["Our DFT code, r²SCAN+rVV10 single point with density of states, 2 runs (10 atoms, 196 k-points, 1,183-point k-mesh for the density of states): 43 to 46 s each on 16 vCPUs (AMD EPYC).", "Of these, the runs added for the analysis of the shells (methods run: r²SCAN+rVV10) used 12 vCPU-minutes.", "Of these, the runs added for the analysis of the Fermi level (methods run: r²SCAN+rVV10) used 11 vCPU-minutes.", "A calculation may also rest on runs that weren't added for it."]}}